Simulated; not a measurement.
{"material": "amorphous SiO₂/largely crystalline HfO₂ with an oxide layer of 75% B and 25% Ba", "family": "dipole layers between amorphous silica and largely crystalline hafnia", "design": {"dopant": "B", "codopant": "Ba", "share": 25}, "added_cations_1e14_per_cm2": {"B": 5.44, "Ba": 1.81}, "method": "Learned potentials made this structure. NEP89 quenched the two films, and PET-MAD relaxed them, and then, with every mass set to 25 u, melted the middle of the stack at 5000 K, held it at 3200 K for 4.5 ps, cooled it to 1400 K in 9 ps and then to 100 K, and relaxed it. r²SCAN at 500 eV (PAW, Γ point, dipole correction) then relaxed it for up to 12 steps, towards 0.12 eV/Å. Atoms tagged 0 stayed where the potentials put them, and those tagged 2 moved as one body. The undoped stacks' and crystalline oxides' values were calculated beforehand in the DFT code, with the same PAW files. A threshold shift is the vacuum step of a blank, which is the same stack with a layer of HfO₂, less this stack's.", "check_against_measurements": "This method missed its check: for six elements, differences between mean shifts were 0.32 V off, where 0.25 was allowed and predicting no change gives 0.44. That supports a large change's direction, and not its size. The other quantities are unchecked. No measured shift was compared for B. No measured shift was compared for Ba.", "limits": "There is no silicon channel, gate metal or fixed charge, and the layer was put at the interface by hand. The potentials have no explicit long-range electrostatics. PET-MAD's energies favour large dipoles more than r²SCAN's do, so it probably exaggerates differences between layers. The slab's free faces can set its gap. The melt's height is fixed by an assumed volume for each oxide, which the added thickness mostly repeats.", "note": "This is one small glass. Its step scatters from glass to glass by 0.6 to 1.2 V, depending on the layer, so only the mean of many is a prediction. A state's shares are as the DFT code divides it among the atoms, and another division would give other shares.", "zero_of_the_shifts": "The blank only adds HfO₂ to HfO₂, which should shift nothing, yet its vacuum step lies 0.26 ± 0.05 V from that of the stack with no layer, for an unknown cause. So the zero of these shifts is unsure by about that much, and those from the blank were mostly more negative than the measured ones.", "threshold_shift_of_all_cells_V": {"mean": -0.662, "standard_error": 0.083, "cells": 128, "mean_from_the_stack_with_no_layer": -0.397}, "r2SCAN": {"vacuum_step_hafnia_less_silica_eV": -1.315, "slab_gap_eV": 4.036, "highest_filled_state_shares": {"O": 0.95, "Si": 0.02, "Hf": 0.01, "B": 0.0, "Ba": 0.01}, "lowest_empty_state_shares": {"O": 0.39, "Si": 0.0, "Hf": 0.61, "B": 0.0, "Ba": 0.0}, "threshold_shift_V": -1.071, "largest_force_left_eV_per_angstrom": 0.116, "dopants": {"B": {"effective_coordination_number": 2.96, "oxygen_bond_angstrom": 1.369, "share_of_its_oxygens_on_Si": 0.29, "share_of_its_oxygens_on_Hf": 0.65}, "Ba": {"effective_coordination_number": 5.53, "oxygen_bond_angstrom": 2.705, "share_of_its_oxygens_on_Si": 0.3, "share_of_its_oxygens_on_Hf": 0.6}}, "Si_O_Si_bridges": 44, "oxygens_on_one_Si": 8, "O_O_bonds": 0}, "structure_from_the_learned_potentials": {"cell_angstrom": [10.5, 10.5, 29.0], "elements": "O Si Si Si O O O Si O O O Si Si O Si O Si Si Si O Si O O Si O O O Si Si O O O O O Si O O Si O O Si O O O O Si O O Si O O O O Si O Si O O O Si Si O O Si O O O O O O O O Hf O O Hf O O O O Hf O O Hf Hf O Hf O O O Hf O Hf O O O O O Hf O Hf O O O Hf O O Hf O O Hf Hf O O Hf O O O O Hf Hf O O O O Hf O Hf O O Hf O O O Hf O O O Hf O Hf O O Hf B O Ba B B Ba O O O O B O O B O O B O O", "tags": "1110001111100100011011100101100111000101100000110010101100000111001000012121221112122112221111122121211122121111212222112211112222121122222211211111111111111111111", "positions_angstrom": [[3.279, 3.129, 12.31], [3.902, 4.403, 11.534], [6.346, 7.446, 9.211], [1.159, 3.825, 6.02], [6.919, 7.622, 6.036], [6.469, 1.469, 6.257], [10.069, 4.152, 9.956], [8.826, 3.57, 10.827], [10.021, 10.4, 12.504], [7.773, 0.525, 11.219], [1.46, 6.835, 14.059], [8.874, 3.632, 6.345], [10.361, 4.846, 8.52], [4.835, 1.709, 16.569], [3.841, 4.795, 5.824], [1.033, 4.197, 7.606], [7.846, 0.888, 6.934], [7.162, 1.266, 9.875], [4.734, 10.058, 9.894], [4.77, 3.497, 5.425], [6.731, 5.592, 11.763], [10.073, 0.895, 10.121], [9.393, 7.445, 14.084], [8.081, 8.376, 6.919], [1.217, 0.791, 8.256], [8.149, 4.74, 11.686], [1.856, 8.238, 7.437], [0.308, 7.864, 14.685], [0.648, 10.392, 9.474], [8.982, 2.022, 6.639], [10.392, 9.069, 8.889], [5.496, 4.542, 11.792], [2.816, 8.445, 12.584], [4.078, 6.898, 14.381], [2.26, 1.358, 7.154], [3.602, 4.779, 7.423], [3.718, 9.927, 8.647], [9.332, 0.948, 11.541], [2.317, 4.683, 5.231], [5.598, 0.932, 9.774], [2.897, 2.112, 13.54], [7.567, 8.204, 8.479], [1.594, 2.268, 6.005], [10.159, 4.002, 5.394], [4.715, 6.122, 5.502], [6.066, 3.047, 6.308], [3.168, 5.785, 12.121], [5.556, 8.661, 9.941], [0.318, 7.854, 7.913], [0.245, 6.421, 8.686], [1.651, 9.906, 10.645], [8.157, 9.908, 6.378], [1.841, 2.93, 14.473], [4.162, 3.597, 8.365], [7.65, 2.813, 9.993], [2.883, 6.957, 13.281], [7.372, 3.883, 5.783], [3.384, 2.216, 7.966], [7.768, 0.681, 8.52], [3.17, 9.232, 7.271], [5.41, 7.195, 6.512], [3.846, 4.071, 9.904], [6.748, 6.418, 10.356], [2.625, 9.936, 11.957], [5.585, 6.609, 8.027], [2.811, 0.039, 6.377], [4.095, 10.24, 11.347], [9.612, 7.793, 6.792], [8.996, 4.578, 7.668], [4.389, 8.449, 6.58], [5.712, 3.369, 7.88], [9.337, 0.468, 17.707], [4.177, 10.493, 23.34], [6.834, 0.278, 18.025], [5.649, 10.494, 21.955], [0.384, 1.726, 18.261], [2.884, 8.75, 23.712], [8.169, 6.992, 21.761], [1.422, 10.351, 18.169], [7.062, 8.786, 20.163], [7.961, 0.42, 16.204], [8.172, 3.493, 21.762], [5.84, 7.694, 15.71], [4.177, 3.493, 23.343], [6.761, 5.246, 22.247], [6.99, 7.124, 17.801], [0.857, 5.113, 17.974], [5.644, 6.994, 21.953], [0.078, 1.743, 23.763], [0.077, 8.744, 23.766], [5.579, 1.798, 18.382], [1.972, 5.156, 20.008], [8.359, 3.332, 19.707], [6.918, 1.81, 20.129], [1.921, 3.339, 18.086], [2.923, 10.494, 21.754], [5.325, 8.742, 23.768], [4.021, 8.91, 19.176], [9.429, 3.493, 23.343], [2.005, 6.9, 18.051], [1.51, 5.248, 22.241], [1.652, 1.758, 20.102], [1.618, 8.628, 20.14], [0.742, 4.463, 16.02], [1.514, 1.745, 22.24], [0.393, 6.997, 21.95], [9.468, 1.625, 19.883], [6.764, 1.743, 22.248], [4.732, 3.696, 18.665], [9.953, 6.517, 18.666], [2.797, 10.336, 19.647], [8.176, 7.201, 19.546], [5.649, 3.494, 21.956], [7.406, 5.247, 19.871], [1.513, 8.746, 22.238], [0.398, 10.495, 21.949], [0.075, 5.245, 23.766], [5.322, 5.245, 23.769], [9.12, 0.095, 14.628], [3.032, 3.332, 19.675], [9.427, 6.994, 23.343], [8.175, 10.487, 21.762], [4.843, 6.162, 19.376], [0.546, 2.094, 16.285], [7.129, 3.257, 18.004], [8.209, 0.011, 19.519], [2.921, 3.496, 21.759], [9.432, 10.491, 23.342], [8.135, 5.246, 23.716], [8.138, 1.746, 23.718], [0.532, 8.382, 18.188], [2.881, 5.25, 23.712], [4.669, 5.783, 16.462], [6.184, 0.475, 15.071], [6.762, 8.744, 22.246], [2.917, 7.003, 21.757], [0.396, 3.496, 21.95], [2.885, 1.747, 23.711], [4.174, 6.996, 23.341], [5.325, 1.743, 23.769], [3.222, 7.136, 19.642], [2.276, 0.727, 12.892], [8.135, 8.743, 23.719], [5.872, 5.249, 17.967], [5.097, 1.261, 15.301], [6.843, 6.43, 13.076], [8.972, 4.998, 14.294], [1.068, 3.147, 15.629], [6.861, 7.914, 16.649], [7.086, 8.832, 13.512], [4.084, 1.411, 19.584], [4.26, 1.657, 14.272], [9.385, 2.523, 11.963], [7.733, 8.871, 16.331], [4.828, 6.742, 15.532], [7.326, 4.798, 16.326], [0.3, 7.896, 16.305], [10.134, 10.169, 13.866], [9.919, 3.744, 18.544], [0.687, 9.404, 14.247], [7.55, 3.511, 16.641], [9.423, 8.87, 19.33], [8.006, 2.5, 15.913]]}, "structure_after_r2SCAN": {"cell_angstrom": [10.5, 10.5, 29.0], "elements": "O Si Si Si O O O Si O O O Si Si O Si O Si Si Si O Si O O Si O O O Si Si O O O O O Si O O Si O O Si O O O O Si O O Si O O O O Si O Si O O O Si Si O O Si O O O O O O O O Hf O O Hf O O O O Hf O O Hf Hf O Hf O O O Hf O Hf O O O O O Hf O Hf O O O Hf O O Hf O O Hf Hf O O Hf O O O O Hf Hf O O O O Hf O Hf O O Hf O O O Hf O O O Hf O Hf O O Hf B O Ba B B Ba O O O O B O O B O O B O O", "tags": "1110001111100100011011100101100111000101100000110010101100000111001000012121221112122112221111122121211122121111212222112211112222121122222211211111111111111111111", "positions_angstrom": [[3.241, 3.057, 12.25], [3.888, 4.327, 11.498], [6.344, 7.443, 9.214], [1.159, 3.825, 6.02], [6.919, 7.622, 6.036], [6.469, 1.469, 6.257], [10.084, 4.144, 9.952], [8.827, 3.565, 10.8], [10.052, 10.412, 12.447], [7.774, 0.527, 11.198], [1.406, 6.689, 13.907], [8.874, 3.632, 6.345], [10.361, 4.846, 8.52], [4.842, 1.52, 16.386], [3.841, 4.795, 5.824], [1.033, 4.197, 7.606], [7.846, 0.888, 6.934], [7.153, 1.271, 9.865], [4.734, 10.061, 9.887], [4.77, 3.497, 5.425], [6.688, 5.516, 11.749], [10.079, 0.916, 10.1], [9.353, 7.322, 13.878], [8.081, 8.376, 6.919], [1.217, 0.791, 8.256], [8.141, 4.739, 11.637], [1.856, 8.238, 7.437], [0.253, 7.713, 14.521], [0.641, 10.393, 9.465], [8.982, 2.022, 6.639], [10.392, 9.069, 8.889], [5.49, 4.428, 11.726], [2.808, 8.359, 12.498], [4.003, 6.787, 14.299], [2.26, 1.358, 7.154], [3.602, 4.779, 7.423], [3.718, 9.927, 8.647], [9.331, 0.952, 11.515], [2.317, 4.683, 5.231], [5.587, 0.943, 9.773], [2.921, 2.014, 13.471], [7.567, 8.204, 8.479], [1.594, 2.268, 6.005], [10.159, 4.002, 5.394], [4.715, 6.122, 5.502], [6.066, 3.047, 6.308], [3.162, 5.715, 12.026], [5.569, 8.675, 9.929], [0.318, 7.854, 7.913], [0.245, 6.421, 8.686], [1.647, 9.874, 10.612], [8.157, 9.908, 6.378], [1.902, 2.787, 14.465], [4.162, 3.597, 8.365], [7.655, 2.814, 9.964], [2.845, 6.865, 13.18], [7.372, 3.883, 5.783], [3.384, 2.216, 7.966], [7.768, 0.681, 8.52], [3.17, 9.232, 7.271], [5.41, 7.195, 6.512], [3.81, 4.047, 9.879], [6.702, 6.429, 10.39], [2.615, 9.867, 11.921], [5.585, 6.609, 8.027], [2.811, 0.039, 6.377], [4.087, 10.208, 11.336], [9.612, 7.793, 6.792], [8.996, 4.578, 7.668], [4.389, 8.449, 6.58], [5.712, 3.369, 7.88], [9.273, 0.208, 17.581], [4.063, 10.234, 23.187], [6.753, 0.034, 17.867], [5.535, 10.235, 21.802], [0.297, 1.486, 18.127], [2.77, 8.491, 23.559], [8.055, 6.733, 21.608], [1.346, 10.109, 18.013], [6.961, 8.539, 20.009], [7.908, 0.198, 16.081], [8.058, 3.234, 21.609], [5.793, 7.528, 15.587], [4.063, 3.234, 23.19], [6.647, 4.987, 22.093], [6.914, 6.896, 17.66], [0.754, 4.886, 17.874], [5.53, 6.735, 21.8], [-0.036, 1.484, 23.61], [-0.037, 8.485, 23.612], [5.493, 1.553, 18.227], [1.855, 4.905, 19.856], [8.259, 3.073, 19.563], [6.807, 1.554, 19.978], [1.843, 3.102, 17.937], [2.81, 10.235, 21.601], [5.211, 8.483, 23.615], [3.924, 8.658, 19.064], [9.315, 3.234, 23.19], [1.891, 6.677, 17.904], [1.396, 4.988, 22.088], [1.551, 1.513, 19.948], [1.503, 8.388, 19.986], [0.655, 4.262, 15.921], [1.4, 1.486, 22.086], [0.279, 6.737, 21.797], [9.365, 1.374, 19.744], [6.65, 1.484, 22.095], [4.659, 3.45, 18.533], [9.838, 6.288, 18.497], [2.704, 10.086, 19.497], [8.083, 6.956, 19.404], [5.535, 3.235, 21.803], [7.297, 4.994, 19.702], [1.399, 8.487, 22.085], [0.284, 10.236, 21.796], [-0.039, 4.986, 23.612], [5.208, 4.986, 23.616], [9.083, -0.161, 14.539], [2.944, 3.082, 19.519], [9.313, 6.735, 23.189], [8.061, 10.228, 21.609], [4.717, 5.918, 19.203], [0.464, 1.887, 16.149], [7.058, 2.988, 17.854], [8.105, -0.244, 19.376], [2.808, 3.237, 21.606], [9.318, 10.232, 23.189], [8.021, 4.987, 23.563], [8.024, 1.487, 23.564], [0.426, 8.17, 18.028], [2.768, 4.99, 23.559], [4.64, 5.588, 16.31], [6.171, 0.257, 14.89], [6.648, 8.485, 22.093], [2.803, 6.744, 21.603], [0.282, 3.237, 21.797], [2.771, 1.487, 23.558], [4.06, 6.736, 23.188], [5.211, 1.484, 23.615], [3.105, 6.893, 19.497], [2.256, 0.636, 12.872], [8.021, 8.484, 23.566], [5.794, 5.007, 17.833], [5.12, 1.093, 15.115], [6.753, 6.267, 13.114], [8.93, 4.87, 14.255], [1.03, 2.954, 15.546], [6.811, 7.703, 16.521], [7.079, 8.684, 13.365], [3.975, 1.161, 19.399], [4.339, 1.558, 14.078], [9.375, 2.525, 11.951], [7.711, 8.64, 16.211], [4.783, 6.583, 15.412], [7.272, 4.567, 16.223], [0.207, 7.712, 16.137], [10.131, 10.03, 13.769], [9.828, 3.501, 18.426], [0.682, 9.242, 14.102], [7.5, 3.274, 16.509], [9.319, 8.622, 19.19], [7.978, 2.281, 15.77]]}, "run_times": ["melt and quench of 2 cells with the learned potential PET-MAD, 64 runs (163 atoms): 2,264 to 5,945 s each on 4 vCPUs (AMD EPYC, Intel Xeon).", "r²SCAN relaxation, 128 runs (163 atoms): 100 to 1,123 s each on 16 vCPUs (AMD EPYC, Intel Xeon).", "HSE06 single point, 4 runs (163 atoms): 363 to 443 s each on 16 vCPUs (AMD EPYC)."]}